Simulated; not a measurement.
{"title": "Cl• breaking the Si–Si dimer bond of (*Si)₂(*SiCl)SiCl, on Si(100)-(2×1), with one Cl on each dimer atom (doped with As)", "sort": "a radical's attack on a dimer bond", "process": "chemical etching, by neutral molecules or atoms in a vacuum, with no ions, light or solvent", "equation": "(*Si)₂(*SiCl)SiCl + Cl(g) → Si49–Cl81–Si52, with the radical bridging the two atoms whose bond has parted", "notation": "A star marks an atom that is bound to the rest of the solid, a dot a dangling bond, and (g) one molecule or atom in the gas.", "surface": "Si(100)-(2×1), with one Cl on each dimer atom. As took the place of one Si atom below the surface, two bonds from the reacting atom. The cell is neutral.", "molecules": ["Cl, chlorine atom"], "series": [{"series": "A radical breaks one of a surface atom's bonds (the etchant: Cl; the surface: Si(100)-(2×1), with one Cl on each dimer atom; the site: 1; the atom's end groups: Cl; the atom's bonds to the solid: 3; the atom that the radical attacks: the reacting one; the dopant: As; the kind of bond: one to the solid)", "what_changes": "the bond", "here": "to *SiCl (a dimer bond)"}, {"series": "A radical breaks one of a surface atom's bonds (the etchant: Cl; the surface: Si(100)-(2×1), with one Cl on each dimer atom; the site: 1; the bond: to *SiCl (a dimer bond); the atom's end groups: Cl; the atom's bonds to the solid: 3; the atom that the radical attacks: the reacting one)", "what_changes": "the dopant", "here": "As"}, {"series": "A radical breaks one of a surface atom's bonds (the etchant: X; the surface: Si(100)-(2×1), with one X on each dimer atom; the site: 1; the bond: to *SiX (a dimer bond); the atom's end groups: X; the atom's bonds to the solid: 3; the atom that the radical attacks: the reacting one; the dopant: As)", "what_changes": "the halogen X", "here": "Cl"}], "method": {"slab": "The slab was cut from the bulk crystal, with 7 atomic layers and an H-capped back. The lowest 2 layers and their H are held. For this record DFT relaxed all but the 32 held atoms of the slab's 80 (Si₅₅AsH₁₆Cl₈), in a periodic cell of 10.87 by 10.87 Å at 90° (1.18 nm²) that is 25 Å high. The cell's sides and the held atoms' places were set beforehand, with our DFT code, another plane-wave PAW code.", "dft": "Plane-wave PAW DFT in VASP 6.6.1, with a cutoff of 500 eV, a 2×2 mesh of k-points shifted from Γ by 0.5 and 0.5 of a step, Gaussian smearing of 0.01 eV and a dipole correction. Each gas is one molecule in a box, at the same cutoff. The PAW datasets are VASP's As_GW, Cl_h, H_GW and Si, whose projectors are applied in real space on slabs. Structures were converged on r²SCAN+rVV10's own forces, to 0.03 eV/Å unless a doubt says otherwise, by our optimiser, in which a learned potential only chooses the next point. Each energy is then a single point from a fresh start, with its total moment held at a whole number. Where a closed shell on a slab had orbitals that polarise easily, or a narrow gap, a start with opposed moments was tried too, and a triplet if that won, if the gap was narrow or, in r²SCAN+rVV10, if one atom had filled and empty levels close together. A molecule with a small gap was tried at other total moments. Other methods began from r²SCAN+rVV10's moments, and on a slab kept an open shell's total. The lowest state is given, and that search can miss a lower one. The values in HSE06-D3(BJ), rev-vdW-DF2 and RPBE are such single points on r²SCAN+rVV10's structures, and not those methods' own minima or saddles. RPBE has no dispersion term, so can put a state that dispersion binds, as it does a large adsorbed molecule, far too high. Short launches in RPBE start each run, seed its spins, and print the charges of r²SCAN+rVV10's orbitals, which they then hold still. Their energies and forces, of which VASP can warn, aren't used. HSE06's exact exchange is on VASP's coarser grid (PRECFOCK = Fast), which by an estimate puts about 1% of such cases off by 0.02 to 0.05 eV, or over 10% of a small value.", "search": "Paths were searched with the potential PET-MAD (PET-MAD-S 1.6, learned from r²SCAN without spin), with D3(BJ) added. From 1 choice of reacting atoms it relaxed 80 poses with the bonds half made, tried to climb from 2 of them to saddles, and drove the bonds from 26 other starts, and found 0 paths. A path, or another reaction altogether, may exist. Beside those counts, a second search from 22 new starts, with another learned potential, offered DFT no further path. Paths that begin after some other reaction were refused. That was so for 26 of the first search's tries, so another reaction may come first. Products with no other broken bond were also sought from every side of the bond. In a further try DFT led the etchant to the bond along 5 open lines, which PET-MAD had helped to choose. On a line, one of the etchant's atoms was held near points 0.2 Å apart while the rest relaxed roughly, and was then let go. Saddles were sought freely from the humps of any line that ended as asked. Of 5 starts, none gave the step's new bonds with no other change, and 5 took the etchant to another atom or bond. DFT then repeated 3 refused starts, from this try or the earlier searches, with the same step at any atom that is equivalent by symmetry now counting. That gave no whole path that could be used.", "zero_point_terms": "They are harmonic, from the vibrations of 9 atoms at and around the reacting bonds, with all the others held. DFT's are from central differences of 0.03 Å, which soften the turning of an X–H, so that a free H₂'s or HF's reads up to about 200i cm⁻¹. "}, "known_errors": ["For five abstractions of H from silanes and germane by H or Br atoms in the gas, whose measured activation energies are 0.03 to 0.22 eV, r²SCAN+rVV10 and HSE06-D3(BJ) gave no barrier, and CCSD(T) on r²SCAN+rVV10's paths was 67% too low, so all missed our mark. The highest step of one atom's removal didn't predict the measured activation energies of eight whole etches of Si and SiO₂, and missed our mark. Three of those, all by halogens or their atoms, had a stage for which no path to a stable product was found, and the other five were off by 0.8 eV on average (about 80%). These checks, and any counts of repeated searches, are from calculations in our DFT code, another code. The quickest 26 of 28 steps that were searched afresh in both codes had the same sort of outcome, though in one a search found only a part of the path. Their r²SCAN+rVV10 barriers and other energies differed by a mean 0.018 eV (under 2%), and by at most 0.05 eV but for two reaction energies (0.13 and 0.28 eV), whose searches probably found different products. The other 2 weren't compared.", "In a random 44 steps with a whole barrier, a harder search from another seed moved that by a mean 0.04 eV (3%), and lowered no highest saddle by over 0.05 eV, but in two it found only a barrier 0.3 or 0.5 eV (5 or 48%) higher. Of eight with a partial or stray path, it lowered one by 1.05 eV (75% of those barriers' mean). Of 11 with no barrier, it gave a saddle in one. ", "Energies are electronic ones, extrapolated to no smearing, with no zero-point, thermal or entropy terms and no spin–orbit coupling. They hold for this slab and coverage, and the slab's size wasn't varied for this case.", "So the lack of a path doesn't show that this step is hard.", "One dopant atom in so small a slab is very heavy doping (about 2% of its Si atoms), with no depletion layer. Where its carrier leaves the band for the reacting site, the k-mesh is coarse: in our DFT code a finer one lowered two such barriers on B-doped Si by 0.09 eV (6%). "], "doubts": ["Semilocal DFT spreads an unpaired electron too widely, which usually lowers a radical's barriers, and can remove them.", "Spin–orbit coupling is left out. It lowers a free halogen atom more than a bound one, so energies from the gas are too low, slightly for Cl and most for I.", "Some of these results are doubtful; see the notes after them."], "reacting_bonds": {"mechanism_searched": "The radical binds to the reacting Si atom, and the bond parts. An attack on the bond's other atom is another step.", "where_the_product's_search_began": "directly", "bonds_to_form": ["Si49–Cl81"], "bonds_to_break": ["Si49–Si52"]}, "outcome": "No path for this step was found, so the barrier is unknown. The search ended thus: “The search with the potential found no path.” The product is the lowest that a separate search with the potential found, relaxed by DFT.", "values": [{"quantity": "barrier", "definition": "No path was found.", "eV": null}, {"quantity": "reaction energy", "definition": "The energy of the surface after the step less that of the reactants apart. It's negative where the step releases energy.", "eV": {"r²SCAN+rVV10": -1.36, "HSE06-D3(BJ)": -1.3, "rev-vdW-DF2": -1.45, "RPBE": -0.47}, "agreement": "The slab's 3 methods with dispersion agree on the sign, and span 0.15 eV, or 11% of r²SCAN+rVV10's value. RPBE, without dispersion, has the same sign as r²SCAN+rVV10.", "zero_point_term_to_add_eV": {"r²SCAN+rVV10": 0.04}}], "notes": ["HSE06-D3(BJ)'s values, and any that build on them, are less sure for the surface before the step and the surface after the step, where r²SCAN+rVV10's gap is under 0.3 eV, since exact exchange on so few k-points can open a false gap."], "states": {"about": "All of these are r²SCAN+rVV10's, unless a key names another method. An atom's number is its place in the cell, and a bonded neighbour is any atom within about 1.3 times the sum of the covalent radii, which at a saddle can be a mere contact. Energies count from the surface before the step, with any arriving gas far away. An atom's moment is that within its Voronoi cell. A slab's gap and edges are those of the whole thin slab at its k-points, surface states and underside included, so they aren't the material's own. Those points omit Γ, so they can overstate even the slab's gap, and serve only to compare states. The dipole is the whole cell's, and is positive where its positive end is on top. Bader's charges are left out where their basins were doubtful, and on a slab with covalent bonds between like atoms, where their signs can mislead. Hirshfeld's are on another scale, and are usually several times smaller. ", "in_order": [{"state": "the surface before the step", "is": "a minimum", "lengths_Å": {"Si49–Si52": 2.41}, "bonded_neighbours_Å": {"Si49": "Cl73 2.06, Si48 2.34, Si41 2.36, Si52 2.41", "Si52": "Cl76 2.06, Si43 2.34, Si44 2.35, Si49 2.41"}, "hirshfeld_charges_e": {"Si49": 0.09, "Si52": 0.09}, "moments_muB": {"cell": 1.0}, "gap_eV": {"r²SCAN+rVV10": 0.0, "HSE06-D3(BJ)": 0.0}, "dipole_e_Å": -0.64}, {"state": "the arriving gas", "is": "an atom of Cl", "bonded_neighbours_Å": {"Cl81": "none"}, "hirshfeld_charges_e": {"Cl81": 0.0}, "moments_muB": {"molecule": 1.0, "Cl81": 1.0}}, {"state": "the surface after the step", "is": "a minimum", "energy_eV": -1.36, "lengths_Å": {"Si49–Cl81": 2.24, "Si49–Si52": 3.63}, "bonded_neighbours_Å": {"Si49": "Cl73 2.03, Cl81 2.24, Si48 2.30, Si41 2.32", "Si52": "Cl76 2.03, Cl81 2.24, Si43 2.30, Si44 2.32", "Cl81": "Si52 2.24, Si49 2.24"}, "hirshfeld_charges_e": {"Si49": 0.17, "Si52": 0.17, "Cl81": 0.07}, "gap_eV": {"r²SCAN+rVV10": 0.06, "HSE06-D3(BJ)": 0.16}, "band_edges_from_the_vacuum_eV": {"HSE06-D3(BJ)": {"highest_filled": -4.3, "lowest_empty": -4.13}}, "dipole_e_Å": -0.41, "other_bonds_since_the_reactants": "Si52–Cl81 formed"}]}, "structures": {"about": "Positions in Å of the reacting groups and the atoms that hold them, with the vacuum along +z. The minima and saddles are r²SCAN+rVV10's. The slab is periodic in its plane, so two bonded atoms may be printed a cell apart.", "the surface before the step": "Si41 4.12 6.75 13.73; Si43 4.00 1.41 13.70; Si44 6.75 4.12 13.73; Si48 1.41 4.00 13.70; Si49 3.21 4.92 14.89; Si52 4.91 3.21 14.89; Cl73 2.74 5.44 16.82; Cl76 5.44 2.74 16.82", "the surface after the step": "Si41 4.17 6.85 13.63; Si43 3.96 1.35 13.63; Si44 6.85 4.17 13.63; Si48 1.35 3.96 13.63; Si49 2.80 5.36 14.75; Si52 5.36 2.79 14.75; Cl73 1.89 6.32 16.29; Cl76 6.32 1.88 16.29; Cl81 4.11 4.11 16.07"}, "notes_on_the_results": {"doubts": ["In the surface before the step the slab has no gap over its k-points, as where a carrier spreads through it, so its total moment is only the one that was imposed. "]}, "run_times": ["r²SCAN+rVV10 relaxation in VASP, with the learned potential PET-MAD choosing the steps (80 atoms): 1,641 s on 16 vCPUs (AMD EPYC).", "r²SCAN+rVV10 single point in VASP, after a rough start in RPBE, 8 runs (80 to 81 atoms): 345 to 10,055 s each on 32 vCPUs (AMD EPYC, Intel Xeon).", "search for the step's paths with the learned potential PET-MAD and D3(BJ), 2 runs (81 atoms): 310 to 557 s each on 16 vCPUs (AMD EPYC).", "starts for a second search with the learned potential PET-MAD and D3(BJ), 2 runs (81 atoms): 135 to 253 s each on 8 vCPUs (AMD EPYC).", "searches for saddles and their ends with a learned potential, and not DFT, 2 runs (81 atoms): 10 to 70 s each on one shared H100.", "search for the lowest product with the learned potential PET-MAD and D3(BJ) (81 atoms): 179 s on 16 vCPUs (AMD EPYC).", "r²SCAN+rVV10 relaxation in VASP, with the learned potential PET-MAD choosing the steps, 5 runs (80 to 81 atoms): 456 to 14,377 s each on 32 vCPUs (AMD EPYC).", "r²SCAN+rVV10 relaxation of a molecule in VASP, with the learned potential PET-MAD choosing the steps (1 atoms): 99 s on 8 vCPUs (AMD EPYC).", "r²SCAN+rVV10 single point of a molecule in VASP, after a rough start in RPBE (1 atoms): 266 s on 8 vCPUs (AMD EPYC).", "rev-vdW-DF2 single point of a molecule in VASP, after a rough start in RPBE (1 atoms): 163 s on 8 vCPUs (Intel Xeon).", "RPBE single point of a molecule in VASP, after a rough start in RPBE (1 atoms): 61 s on 8 vCPUs (Intel Xeon).", "HSE06-D3(BJ) single point of a molecule in VASP, after a rough start in RPBE (1 atoms): 149 s on 8 vCPUs (Intel Xeon).", "rev-vdW-DF2 single point in VASP, after a rough start in RPBE, 2 runs (80 atoms): 331 to 364 s each on 32 vCPUs (AMD EPYC, Intel Xeon).", "RPBE single point in VASP, after a rough start in RPBE, 2 runs (80 atoms): 170 to 227 s each on 32 vCPUs (AMD EPYC).", "HSE06-D3(BJ) single point in VASP, after a rough start in RPBE, 4 runs (80 to 81 atoms): 939 to 4,205 s each on 32 vCPUs (AMD EPYC).", "rev-vdW-DF2 single point in VASP, after a rough start in RPBE, 2 runs (81 atoms): 238 to 930 s each on 16 vCPUs (AMD EPYC).", "RPBE single point in VASP, after a rough start in RPBE, 2 runs (81 atoms): 187 to 681 s each on 16 vCPUs (AMD EPYC).", "r²SCAN+rVV10 force constants by finite differences in VASP, 4 runs (80 to 81 atoms): 3,800 to 10,705 s each on 32 vCPUs (AMD EPYC, Intel Xeon).", "r²SCAN+rVV10 force constants by finite differences in VASP (1 atoms): 495 s on 8 vCPUs (Intel Xeon).", "r²SCAN+rVV10 search for saddles and their ends in VASP, with the learned potential PET-MAD choosing the steps (81 atoms): 10,275 s on 32 vCPUs (AMD EPYC).", "search for open lines to the bond with the learned potential PET-MAD and D3(BJ) (81 atoms): 606 s on 16 vCPUs (AMD EPYC).", "r²SCAN+rVV10 search for a direct attack in VASP, with the learned potential PET-MAD choosing the steps, 8 runs (81 atoms): 8,613 to 30,474 s each on 32 vCPUs (AMD EPYC, Intel Xeon).", "search for an intact product with the learned potential PET-MAD and D3(BJ) (81 atoms): 223 s on 16 vCPUs (Intel Xeon)."]}